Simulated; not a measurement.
{"formula": "SnP2O7", "space_group": "P-1", "property": "Seebeck coefficient against doping and temperature", "of": {"carriers": "holes"}, "method": {"name": "Boltzmann equation at a constant relaxation time, on r²SCAN's bands with spin–orbit coupling", "program": "The DFT code and BoltzTraP2 26.3.1", "known_error": "In our only tests with gaps over 1 eV in r²SCAN, on three oxides and TiCoSb, whose gaps reach 2.2 eV, it fell short of all 14 measured coefficients, typically by a third."}, "notes": ["BoltzTraP2 interpolated the bands from 143 k-points that symmetry leaves distinct, and misses further points near the edges by about 1 meV.", "Each mass is that of one parabolic band with as many holes and the same conductivity or Seebeck coefficient.", "The values without an axis are for grains of all orientations side by side. In so low a symmetry the axes are the conductivity's principal ones, which are found anew at each doping and temperature.", "While one sign of carrier conducts, the coefficient depends on how the relaxation time changes with energy, and not on its length. The second set of values has scattering in proportion to the density of states, which in doped crystals missed measurements by more, nearly always falling short, and sometimes had the wrong sign.", "Doping only moves the Fermi level in the static crystal's bands, which is crude at 10²¹ per cm³. Phonon drag and polarons are left out, and whether the crystal can be so doped or so heated isn't calculated.", "The remaining notes are on the crystal's structure and ground state.", "The gap in r²SCAN is typically 20 to 30% too narrow, by our tests."], "caution": "Some of these results are doubtful; see the notes after them.", "values": {"net_doping_per_cm3": [1e+18, 1e+19, 1e+20, 1e+21], "seebeck_coefficient_microvolt_per_K": {"300 K": [739, 541, 345, 164], "600 K": [821, 623, 425, 229], "900 K": [858, 660, 461, 264]}, "seebeck_coefficient_with_scattering_by_density_of_states_microvolt_per_K": {"300 K": [654, 455, 260, 87], "600 K": [768, 569, 372, 183], "900 K": [824, 625, 427, 233]}, "seebeck_coefficient_by_axis_microvolt_per_K": {"best conducting": {"300 K": [723, 524, 328, 145], "600 K": [802, 603, 405, 209], "900 K": [841, 642, 444, 246]}, "second": {"300 K": [737, 539, 343, 171], "600 K": [837, 639, 441, 247], "900 K": [876, 678, 480, 282]}, "third": {"300 K": [804, 605, 407, 208], "600 K": [844, 646, 448, 247], "900 K": [868, 670, 471, 272]}}, "conductivity_over_relaxation_time_1e18_per_ohm_m_s": {"300 K": [0.0035, 0.034, 0.34, 2.8], "600 K": [0.0019, 0.019, 0.19, 1.8], "900 K": [0.0014, 0.014, 0.14, 1.3]}, "conductivity_over_relaxation_time_by_axis_1e18_per_ohm_m_s": {"best conducting": {"300 K": [0.006, 0.06, 0.58, 4.5], "600 K": [0.0029, 0.029, 0.29, 2.6], "900 K": [0.0019, 0.019, 0.19, 1.8]}, "second": {"300 K": [0.0027, 0.027, 0.26, 2.1], "600 K": [0.0016, 0.016, 0.16, 1.5], "900 K": [0.0013, 0.013, 0.13, 1.2]}, "third": {"300 K": [0.0017, 0.017, 0.17, 1.7], "600 K": [0.0013, 0.013, 0.13, 1.3], "900 K": [0.001, 0.01, 0.1, 0.99]}}, "fermi_level_below_the_valence_band_top_eV": {"300 K": [-0.16, -0.1, -0.04, 0.02], "600 K": [-0.4, -0.28, -0.16, -0.03], "900 K": [-0.64, -0.46, -0.28, -0.1]}, "conductivity_mass_in_electron_masses": {"300 K": [8.2, 8.2, 8.4, 10], "600 K": [15, 15, 15, 16], "900 K": [20, 20, 20, 21]}, "seebeck_mass_in_electron_masses": {"300 K": [6.7, 6.7, 6.8, 7.0], "600 K": [6.3, 6.3, 6.3, 6.2], "900 K": [5.6, 5.6, 5.6, 5.5]}, "highest_power_factor_over_relaxation_time_1e10_W_per_m_K2_s": {"300 K": 7.5, "600 K": 9.3, "900 K": 9.2}, "doping_at_that_power_factor_per_cm3": {"300 K": 9e+20, "600 K": 1e+21, "900 K": 1e+21}, "seebeck_coefficient_at_that_power_factor_microvolt_per_K": {"300 K": 172, "600 K": 229, "900 K": 264}, "gap_of_these_bands_eV": 5.08}, "structure": {"cell": {"a": 5.116, "b": 6.764, "c": 8.415, "alpha": 68.66, "beta": 88.81, "gamma": 88.8}, "sites": [["Sn", "2i", 0.2419, 0.2104, 0.2312], ["P", "2i", 0.2474, 0.1161, 0.6636], ["P", "2i", 0.2768, 0.4512, 0.8127], ["O", "2i", 0.0356, 0.9407, 0.2842], ["O", "2i", 0.0958, 0.6414, 0.7396], ["O", "2i", 0.1765, 0.2867, 0.9781], ["O", "2i", 0.2857, 0.344, 0.6733], ["O", "2i", 0.3099, 0.1494, 0.4804], ["O", "2i", 0.4372, 0.9623, 0.7866], ["O", "2i", 0.4439, 0.4843, 0.1746]], "relaxed_in": "r²SCAN", "starting_structure": "a calculated one from the Materials Project"}, "ground_state": {"method": "r²SCAN", "program": "dft", "energy_above_hull_meV_per_atom": 0, "magnetic_order": "none"}, "notes_on_the_results": {"notes": ["The holes are so heavy that they may hop rather than move in bands, which the calculation assumes.", "The bands have a gap of 5.08 eV, against a gap of 5.08 eV without spin–orbit coupling.", "Within 0.3 eV of their top, the valence bands have maxima at the zone-boundary point k = (0, 0.5, 0) (one valley), at the zone-boundary point k = (0.5, 0, 0.5) (one valley, 0.08 eV lower), at the zone-boundary point k = (0, 0.5, 0.5) (one valley, 0.09 eV lower), at the zone-boundary point k = (0, 0.5, 0.5) (one valley, 0.19 eV lower) and further off at other points. Here k is in the reciprocal axes of the conventional cell. Valleys with a barrier of under 15 meV between them count as one.", "The highest power factor is sought among the dopings of 10¹⁷ to 10²¹ per cm³ that give the coefficient the carriers' own sign, and leave the Fermi level within 0.5 eV of the gap. At 600 and 900 K it is still rising at one of those limits."]}, "run_times": {"this_property": ["r²SCAN+SOC single point with band energies, 3 runs (20 atoms, 45 k-points): from 17 s (bands at 7 k-points) to 52 s (bands at 102 k-points) on 16 vCPUs (AMD EPYC), summing to 1.8 min.", "BoltzTraP2, band interpolation and Boltzmann transport (20 atoms, 14 bands, 143 irreducible k-points): 6 s on 4 vCPUs (Intel Xeon).", "BoltzTraP2, band interpolation and search for valleys (20 atoms, 14 bands, 143 irreducible k-points): 3 s on 4 vCPUs (Intel Xeon).", "Together these used 30 vCPU-minutes."]}}